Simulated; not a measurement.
{"subject": "Diffusion of one Zn adatom on monolayer WSe₂", "series": ["Adatoms on monolayer WSe₂, in which the adatom changes", "Zn adatoms on free-standing monolayers, in which the monolayer changes"], "substrate": "The cell has W₁₆Se₃₂ and one adatom, in 13.20 × 13.20 Å at 60°, and is 18.8 Å high. The sheet is free-standing, with no atom held, and its unstrained r²SCAN+rVV10 lattice constant is 3.299 Å. The clean slab was relaxed in each semilocal method, also from one random shake, which found nothing lower by over 0.02 eV.", "method": {"r²SCAN+rVV10": "Plane-wave PAW in the DFT code, with a cutoff of 450 eV (the middle of a smooth one), 2 × 2 k-points centred on Γ, Gaussian smearing of 0.01 eV extrapolated to zero, and a dipole correction. Spin is collinear, with a free moment. Each site and saddle is converged to 0.03 eV/Å on DFT's own forces, and each saddle's DFT curvature along its path is negative or nearly zero, unless a doubt says otherwise. Forces had an SCF tolerance of 1e-6 eV an atom, which is looser than the default. Each energy had the default, and the program's search for lower electronic states.", "rev-vdW-DF2": "Converged in the same way at its own lattice constant (+0.2%), with a cutoff of 420 eV. Its points began at r²SCAN+rVV10's, and it had no search of its own for other sites or paths.", "PBEsol": "Converged in the same way at its own lattice constant (-0.9%), with a cutoff of 420 eV. Its points began at r²SCAN+rVV10's, and it had no search of its own for other sites or paths.", "HSE06+D3(BJ)": "Single points on r²SCAN+rVV10's structures, at 420 eV, with the search for lower electronic states. D3 has its published weights, under which its coefficients can jump along a path, so the barriers are HSE06's without it. Only each route's highest saddle was repeated.", "search": "The learned potential PET-MAD-S v1.6.0, corrected to this case's 11 r²SCAN+rVV10 points, proposed the structures. From 6 unlike places it found 2 sites and traced 1 path between sites. Exchange with the surface's atoms isn't covered. Every energy here is DFT's, but which sites a saddle joins, and the stability of each point in other directions, rest on that corrected potential.", "left_out": "The energies have no zero-point or thermal part, and no spin–orbit coupling. The cell is neutral, and the surface has no defects but those named."}, "known_errors": ["Against 87 measured barriers on flat faces, mostly of metals, r²SCAN+rVV10's median error is 26% (0.08 eV), more often too high than too low, which misses our mark of 20%. Between cases that share an adatom or a substrate and differ by over 0.1 eV, it has the right order in 169 of 186 pairs, with a mean error of 47% of the mean difference. The measurements have errors too, and those of different laboratories sometimes differ severalfold. Only 9 of them aren't on metals (Ge(001), Si(001), TiO2(110), graphene), and there the median error is 31% (0.09 eV), or 26% in PBEsol.", "Against 26 measured adsorption energies of metal atoms, nearly all on metals, r²SCAN+rVV10's median error is 26% (0.53 eV; always guessing the measured median gives 15%), and it binds too strongly in 21. That misses our mark of 10%.", "A harder search from other starts, begun on another potential, was made for 10 random cases of this sort. It changed 1 of 8 barriers by over 0.03 eV (+0.03 eV), and 1 more had a value in only one of the searches. Rearranged structures are only met by chance, and it met one over 0.1 eV below the usual search's lowest in none of those cases. In one its lowest site was 0.4 eV (15%) higher.", "In 5 random cases on sheets, a wider cell changed barriers by a mean of 0.01 eV (2% of their mean size) and at most 0.02 eV, and adsorption energies by a mean of 0.03 eV (1% of their mean size) and at most 0.08 eV. In 1 case the larger cell gave no barrier."], "meanings": "An adsorption energy is from the clean slab and the free atom, and is negative where the atom binds. A barrier for hopping is the highest saddle on the lowest route that was found from the adatom's lowest site to a copy of it, less that site's energy. A structure counts as rearranged, and not as a site, if an atom of the slab has left its place, or if the adatom lies over 2 Å below where it would touch the slab from above (by covalent radii).", "energies_eV": {"barrier for hopping, in the easiest direction": {"r²SCAN+rVV10": 0.021, "rev-vdW-DF2": 0.013, "PBEsol": 0.039, "HSE06": 0.013}, "adsorption energy": {"r²SCAN+rVV10": -0.182, "rev-vdW-DF2": -0.15, "PBEsol": -0.145, "HSE06+D3(BJ)": -0.428}}, "agreement_between_methods": ["The barrier for hopping spans 0.026 eV among these 4 methods, or 121% of their mean size.", "The adsorption energy spans 0.283 eV among these 4 methods, or 125% of their mean size.", "They agree on the sign of each energy that more than one of them gives."], "rates_per_second": {"about": "At 25, 100, 250 and 400 °C, for crossing one copy of that saddle from the site that its barrier counts from, by transition-state theory with no tunnelling or recrossing. Every method takes r²SCAN+rVV10's prefactors, which treat the adatom alone, on a held slab, as a quantum harmonic oscillator. The prefactors haven't been checked against measurements, and an error of 0.1 eV in a barrier changes a rate 49-fold at 25 °C and 5.6-fold at 400 °C.", "hopping, in the easiest direction": {"prefactor": "5.8e11, 5.8e11, 5.8e11, 5.8e11 (from vibrations of 0.7, 0.7 and 1.0 THz at the site, and 0.7 and 1.0 THz across the saddle)", "note": "The barrier is under 3 kT from 25 °C in r²SCAN+rVV10, rev-vdW-DF2, PBEsol and HSE06. The motion is then no longer by separate hops, and the rate is only a scale.", "r²SCAN+rVV10": "2.6e11, 3.0e11, 3.7e11, 4.1e11", "rev-vdW-DF2": "3.5e11, 3.9e11, 4.4e11, 4.7e11", "PBEsol": "1.3e11, 1.7e11, 2.5e11, 3.0e11", "HSE06": "3.5e11, 3.9e11, 4.4e11, 4.7e11", "fastest_over_slowest": "2.8, 2.2, 1.8, 1.6"}}, "routes_in_r²SCAN+rVV10": {"barrier for hopping, in the easiest direction": "Routes of this height span the whole plane. On the corrected potential one of them has 2 moves, of 1.9 and 1.9 Å, and advances by (-1.6, 2.9) Å."}, "sites_and_saddles_in_r²SCAN+rVV10": {"lowest site": {"place": "the site above W", "nearest_neighbours_A": "1 Se at 3.47, 1 Se at 3.48, 1 Se at 3.49", "height_over_the_clean_slab's_outermost_atom_A": 2.91, "most_displaced_atom_of_the_slab": "W, by 0.01 Å", "adatom's_Bader_charge_e": 0.05, "adatom's_Hirshfeld_moment_muB": 0.0, "highest_filled_and_lowest_empty_level_at_the_sampled_k_points_from_the_vacuum_eV": {"r²SCAN+rVV10": [-5.57, -3.47], "HSE06+D3(BJ)": [-5.69, -3.21]}, "atoms_around_the_adatom_A": "Zn 0.00 0.00 0.00; Se 1.65 0.94 -2.91; Se -1.66 0.94 -2.91; Se 0.00 -1.93 -2.91; W 0.00 -0.02 -4.56; Se 0.00 3.80 -2.91; Se 3.30 -1.92 -2.91; Se -3.31 -1.92 -2.91"}, "saddle of the hop": {"energy_over_the_lowest_site_eV": 0.021, "place": "0.7 Å from a hexagon's centre", "nearest_neighbours_A": "2 Se at 3.44, 1 Se at 3.98, 1 Se at 4.31", "height_over_the_clean_slab's_outermost_atom_A": 3.0, "most_displaced_atom_of_the_slab": "Se, by 0.01 Å", "adatom's_Bader_charge_e": 0.04, "adatom's_Hirshfeld_moment_muB": 0.0, "highest_filled_and_lowest_empty_level_at_the_sampled_k_points_from_the_vacuum_eV": {"r²SCAN+rVV10": [-5.55, -3.47], "HSE06+D3(BJ)": [-5.68, -3.21]}, "adatom's_rough_share_of_the_motion_along_the_path": 0.98, "atoms_around_the_adatom_A": "Zn 0.00 0.00 0.00; Se -1.66 -0.24 -3.01; Se 1.66 -0.24 -3.01; Se 0.00 2.62 -3.00; Se 0.00 -3.09 -3.00; W 0.00 -1.19 -4.66"}, "other site 1": {"energy_over_the_lowest_site_eV": 0.017, "place": "a hexagon's centre", "nearest_neighbours_A": "2 Se at 3.56, 1 Se at 3.57", "height_over_the_clean_slab's_outermost_atom_A": 3.01, "most_displaced_atom_of_the_slab": "Se, by 0.01 Å", "adatom's_Bader_charge_e": 0.04, "adatom's_Hirshfeld_moment_muB": 0.0, "highest_filled_and_lowest_empty_level_at_the_sampled_k_points_from_the_vacuum_eV": {"r²SCAN+rVV10": [-5.54, -3.46]}, "atoms_around_the_adatom_A": "Zn 0.00 0.00 0.00; Se 0.00 1.91 -3.01; Se 1.65 -0.96 -3.01; Se -1.66 -0.96 -3.01; Se 3.30 1.90 -3.01; Se -3.30 1.90 -3.01; Se 0.00 -3.82 -3.01"}}, "clean_surface": {"band_edges_on_a_Γ_centred_3x3_mesh_from_the_vacuum_eV": {"r²SCAN+rVV10": [-5.35, -3.64], "HSE06+D3(BJ)": [-5.48, -3.44]}, "the_same_at_the_k_points_of_the_adatom's_runs,_which_can_miss_the_edges": {"r²SCAN+rVV10": [-5.51, -3.41], "HSE06+D3(BJ)": [-5.66, -3.18]}}, "free_atom": {"moment_muB": {"r²SCAN+rVV10": 0.0, "rev-vdW-DF2": 0.0, "PBEsol": 0.0, "HSE06+D3(BJ)": 0.0}}, "run_times": ["r²SCAN+rVV10 scan of a sheet's lattice constant in the DFT code (3 atoms): 15 s on 8 vCPUs (AMD EPYC).", "r²SCAN+rVV10 relaxation of a clean slab (48 atoms): 190 s on 16 vCPUs (AMD EPYC).", "search for sites and paths on the learned potential PET-MAD-S v1.6.0 (49 atoms): 53 s on 8 vCPUs (AMD EPYC).", "r²SCAN+rVV10 single points that steer the search in the DFT code, 4 runs (49 atoms): 50 to 335 s each on 16 vCPUs (Intel Xeon).", "search for sites and paths on the learned potential PET-MAD-S v1.6.0, corrected to the DFT points so far, 3 runs (49 atoms): 79 to 117 s each on 8 vCPUs (AMD EPYC).", "r²SCAN+rVV10 points that settle a minimum, and its search for lower states, in the DFT code, 2 runs (49 atoms): 226 to 238 s each on 16 vCPUs (AMD EPYC).", "r²SCAN+rVV10 points that settle a saddle, and its search for lower states, in the DFT code (49 atoms): 232 s on 16 vCPUs (AMD EPYC).", "r²SCAN+rVV10 single point of a clean slab, with the search for lower states, in the DFT code (48 atoms): 168 s on 16 vCPUs (AMD EPYC).", "r²SCAN+rVV10 states of a free atom in the DFT code (1 atoms): 23 s on 8 vCPUs (AMD EPYC).", "r²SCAN+rVV10 single point of a clean slab, for its band edges, in the DFT code (48 atoms): 8 s on one H200.", "r²SCAN+rVV10 single points for the adatom's vibrations in the DFT code, 2 runs (49 atoms): 118 to 127 s each on 16 vCPUs (AMD EPYC 9755, Intel Xeon).", "rev-vdW-DF2 scan of a sheet's lattice constant in the DFT code (3 atoms): 22 s on 8 vCPUs (AMD EPYC).", "rev-vdW-DF2 relaxation of a clean slab, 2 runs (48 atoms): 28 to 226 s each on 16 vCPUs (Intel Xeon).", "rev-vdW-DF2 single point of a clean slab, with the search for lower states, in the DFT code (48 atoms): 161 s on 16 vCPUs (Intel Xeon).", "rev-vdW-DF2 states of a free atom in the DFT code (1 atoms): 14 s on 8 vCPUs (AMD EPYC).", "rev-vdW-DF2 points that settle a minimum, and its search for lower states, in the DFT code, 2 runs (49 atoms): 184 to 193 s each on 16 vCPUs (AMD EPYC, Intel Xeon).", "rev-vdW-DF2 points that settle a saddle, and its search for lower states, in the DFT code (49 atoms): 170 s on 16 vCPUs (AMD EPYC).", "PBEsol scan of a sheet's lattice constant in the DFT code (3 atoms): 18 s on 8 vCPUs (AMD EPYC).", "PBEsol relaxation of a clean slab, 2 runs (48 atoms): 20 to 72 s each on 16 vCPUs (AMD EPYC, Intel Xeon).", "PBEsol single point of a clean slab, with the search for lower states, in the DFT code (48 atoms): 121 s on 16 vCPUs (Intel Xeon).", "PBEsol states of a free atom in the DFT code (1 atoms): 11 s on 8 vCPUs (AMD EPYC).", "PBEsol points that settle a minimum, and its search for lower states, in the DFT code, 2 runs (49 atoms): 96 to 102 s each on 16 vCPUs (Intel Xeon).", "PBEsol points that settle a saddle, and its search for lower states, in the DFT code (49 atoms): 182 s on 16 vCPUs (Intel Xeon).", "HSE06+D3(BJ) single point of a clean slab, with the search for lower states, in the DFT code (48 atoms): 1,375 s on 32 vCPUs (AMD EPYC 9755).", "HSE06+D3(BJ) states of a free atom in the DFT code (1 atoms): 31 s on 8 vCPUs (AMD EPYC 9755).", "HSE06+D3(BJ) single point of a clean slab, for its band edges, in the DFT code (48 atoms): 103 s on 32 vCPUs (AMD EPYC 9755).", "HSE06+D3(BJ) single points, with the search for lower states, in the DFT code (49 atoms): 52 s on one H100."]}